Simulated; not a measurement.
{"series": "The Au–Sn system: Hall coefficients", "what_changes": "the structure, and the share of Sn where the formulas differ", "about": "These values are gathered from the members' own records, and the series may have further members that aren't given here. A pair of members is compared in the methods that have both. The methods disagree on it if two put it in opposite orders, each by more than any stated margin, and it's otherwise too close to tell if one is within that margin. Signs are counted likewise. A percentage is null where the mean size is within the margin. Agreement between methods doesn't show that they're right.", "quantities": [{"quantity": "the mean weak-field Hall coefficient at 295 K, for equal mean free paths, in 1e-10 m³/C", "methods_and_checks": ["Plane-wave PAW DFT, on perfect crystals at zero pressure, some of which may really be disordered, or stable only at another pressure or temperature. The main method is r²SCAN. Every method takes the main one's 0 K lattice. The transport is semiclassical, and the scattering isn't calculated: all states are assumed to have equal paths. The mean is a third of the Hall tensor's trace, and is negative for electrons. Our Hall coefficients missed their lab check, which was fixed beforehand for equal paths. In 15 nonmagnetic compounds at room temperature, two of them silicides and none an aluminide, the main method's differed from the measured ones by a median 59%, with one sign wrong, and 5 of 14 elements' signs were wrong too. For equal times the compounds' differed by 57%, with no sign wrong. With the phonons' own scattering they differed by 39%, with no sign wrong, in the 14 that gave a value. Most of the measurements are of films or were read off figures, and three doubtful ones were left out. Other studies of three of our worst misses, which we looked for only afterwards, differ from those used by up to tenfold and lie nearer to ours, so these figures may overstate our errors up to twofold."], "members": [{"member": "Au5Sn (R32)", "note": "The mean Hall coefficient's sign depends on the scattering: r²SCAN's for equal paths is the opposite of that for equal times and the phonons' own scattering in r²SCAN, and so may be wrong. In r²SCAN its bands' parts of the mean Hall coefficient for equal paths nearly cancel, so unequal scattering could change even its sign.", "r²SCAN": 0.417, "PBEsol": 1.1, "LAK": -0.071, "HSE06": 0.474, "r²SCAN with spin–orbit coupling": 0.468}, {"member": "AuSn (P6_3/mmc)", "r²SCAN": -1.55, "PBEsol": -1.57, "LAK": -1.56, "HSE06": -1.47, "r²SCAN with spin–orbit coupling": -1.56}, {"member": "AuSn2 (Pbca)", "note": "The mean Hall coefficient's sign depends on the scattering: r²SCAN's for equal paths is the opposite of that for equal times, and so may be wrong. In r²SCAN its bands' parts of the mean Hall coefficient for equal paths nearly cancel, so unequal scattering could change even its sign.", "r²SCAN": 2.28, "PBEsol": 2.06, "LAK": 2.76, "HSE06": 1.7, "r²SCAN with spin–orbit coupling": 1.99}, {"member": "AuSn4 (Ccce)", "note": "In HSE06 the program warned of a possible lower state, with a gap or unpaired spins, though true metals can get that warning too. None was searched for. In r²SCAN its bands' parts of the mean Hall coefficient for equal paths nearly cancel, so unequal scattering could change even its sign.", "r²SCAN": -0.368, "PBEsol": 0.481, "LAK": -0.935, "HSE06": -0.365, "r²SCAN with spin–orbit coupling": -0.887}], "agreement": {"margin": 0.05, "all methods": {"on_each_member's_sign": {"agree": 2, "disagree": 2}, "on_each_pair's_order": {"agree": 6, "disagree": 0}}, "PBEsol against r²SCAN": {"on_each_member's_sign": {"agree": 3, "disagree": 1}, "on_each_pair's_order": {"agree": 6, "disagree": 0}, "mean_difference": 0.323, "mean_absolute_difference_as_percent_of_the_mean_size": 38.4, "mean_absolute_difference_in_changes_between_members_as_percent_of_their_mean_size": 31.9}, "LAK against r²SCAN": {"on_each_member's_sign": {"agree": 3, "disagree": 1}, "on_each_pair's_order": {"agree": 6, "disagree": 0}, "mean_difference": -0.146, "mean_absolute_difference_as_percent_of_the_mean_size": 33.5, "mean_absolute_difference_in_changes_between_members_as_percent_of_their_mean_size": 29.5}, "HSE06 against r²SCAN": {"on_each_member's_sign": {"agree": 4, "disagree": 0}, "on_each_pair's_order": {"agree": 6, "disagree": 0}, "mean_difference": -0.11, "mean_absolute_difference_as_percent_of_the_mean_size": 15.6, "mean_absolute_difference_in_changes_between_members_as_percent_of_their_mean_size": 16.6}, "r²SCAN with spin–orbit coupling against r²SCAN": {"on_each_member's_sign": {"agree": 4, "disagree": 0}, "on_each_pair's_order": {"agree": 6, "disagree": 0}, "mean_difference": -0.192, "mean_absolute_difference_as_percent_of_the_mean_size": 18.9, "mean_absolute_difference_in_changes_between_members_as_percent_of_their_mean_size": 16.2}}}, {"quantity": "the mean weak-field Hall coefficient at 295 K, for equal relaxation times, in 1e-10 m³/C", "methods_and_checks": ["Plane-wave PAW DFT, on perfect crystals at zero pressure, some of which may really be disordered, or stable only at another pressure or temperature. The main method is r²SCAN. Every method takes the main one's 0 K lattice. The transport is semiclassical, and the scattering isn't calculated: all states are assumed to have equal times. The mean is a third of the Hall tensor's trace, and is negative for electrons. Our Hall coefficients missed their lab check, which was fixed beforehand for equal paths. In 15 nonmagnetic compounds at room temperature, two of them silicides and none an aluminide, the main method's differed from the measured ones by a median 59%, with one sign wrong, and 5 of 14 elements' signs were wrong too. For equal times the compounds' differed by 57%, with no sign wrong. With the phonons' own scattering they differed by 39%, with no sign wrong, in the 14 that gave a value. Most of the measurements are of films or were read off figures, and three doubtful ones were left out. Other studies of three of our worst misses, which we looked for only afterwards, differ from those used by up to tenfold and lie nearer to ours, so these figures may overstate our errors up to twofold."], "members": [{"member": "Au5Sn (R32)", "note": "The mean Hall coefficient's sign depends on the scattering: r²SCAN's for equal paths is the opposite of that for equal times and the phonons' own scattering in r²SCAN, and so may be wrong. In r²SCAN its bands' parts of the mean Hall coefficient for equal paths nearly cancel, so unequal scattering could change even its sign.", "r²SCAN": -0.523, "PBEsol": 0.057, "LAK": -0.887, "HSE06": -0.225, "r²SCAN with spin–orbit coupling": -0.146}, {"member": "AuSn (P6_3/mmc)", "r²SCAN": -1.45, "PBEsol": -1.41, "LAK": -1.51, "HSE06": -1.47, "r²SCAN with spin–orbit coupling": -1.53}, {"member": "AuSn2 (Pbca)", "note": "The mean Hall coefficient's sign depends on the scattering: r²SCAN's for equal paths is the opposite of that for equal times, and so may be wrong. In r²SCAN its bands' parts of the mean Hall coefficient for equal paths nearly cancel, so unequal scattering could change even its sign.", "r²SCAN": -4.46, "PBEsol": -2.28, "LAK": -6.95, "HSE06": -5.11, "r²SCAN with spin–orbit coupling": -5.27}, {"member": "AuSn4 (Ccce)", "note": "In HSE06 the program warned of a possible lower state, with a gap or unpaired spins, though true metals can get that warning too. None was searched for. In r²SCAN its bands' parts of the mean Hall coefficient for equal paths nearly cancel, so unequal scattering could change even its sign.", "r²SCAN": -0.227, "PBEsol": 0.481, "LAK": -0.657, "HSE06": -0.239, "r²SCAN with spin–orbit coupling": -0.597}], "agreement": {"margin": 0.05, "all methods": {"on_each_member's_sign": {"agree": 2, "disagree": 2}, "on_each_pair's_order": {"agree": 5, "disagree": 1}}, "PBEsol against r²SCAN": {"on_each_member's_sign": {"agree": 2, "disagree": 2}, "on_each_pair's_order": {"agree": 6, "disagree": 0}, "mean_difference": 0.877, "mean_absolute_difference_as_percent_of_the_mean_size": 52.7, "mean_absolute_difference_in_changes_between_members_as_percent_of_their_mean_size": 48.1}, "LAK against r²SCAN": {"on_each_member's_sign": {"agree": 4, "disagree": 0}, "on_each_pair's_order": {"agree": 6, "disagree": 0}, "mean_difference": -0.836, "mean_absolute_difference_as_percent_of_the_mean_size": 50.2, "mean_absolute_difference_in_changes_between_members_as_percent_of_their_mean_size": 54.0}, "HSE06 against r²SCAN": {"on_each_member's_sign": {"agree": 4, "disagree": 0}, "on_each_pair's_order": {"agree": 5, "disagree": 0, "too_close_to_tell": 1}, "mean_difference": -0.096, "mean_absolute_difference_as_percent_of_the_mean_size": 14.7, "mean_absolute_difference_in_changes_between_members_as_percent_of_their_mean_size": 20.9}, "r²SCAN with spin–orbit coupling against r²SCAN": {"on_each_member's_sign": {"agree": 4, "disagree": 0}, "on_each_pair's_order": {"agree": 5, "disagree": 1}, "mean_difference": -0.221, "mean_absolute_difference_as_percent_of_the_mean_size": 24.6, "mean_absolute_difference_in_changes_between_members_as_percent_of_their_mean_size": 28.3}}}, {"quantity": "the mean weak-field Hall coefficient at 295 K, for the phonons' own scattering, in 1e-10 m³/C", "methods_and_checks": ["Plane-wave PAW DFT, on perfect crystals at zero pressure, some of which may really be disordered, or stable only at another pressure or temperature. The main method is r²SCAN. The linearised Boltzmann equation was solved at 295 K, at each functional's own 0 K lattice and without spin–orbit coupling, with harmonic phonons and their couplings from density-functional perturbation theory. It leaves out thermal expansion, anharmonicity, defects and all other scattering. The mean is a third of the Hall tensor's trace, and is negative for electrons. Our Hall coefficients missed their lab check, which was fixed beforehand for equal paths. In 15 nonmagnetic compounds at room temperature, two of them silicides and none an aluminide, the main method's differed from the measured ones by a median 59%, with one sign wrong, and 5 of 14 elements' signs were wrong too. For equal times the compounds' differed by 57%, with no sign wrong. With the phonons' own scattering they differed by 39%, with no sign wrong, in the 14 that gave a value. Most of the measurements are of films or were read off figures, and three doubtful ones were left out. Other studies of three of our worst misses, which we looked for only afterwards, differ from those used by up to tenfold and lie nearer to ours, so these figures may overstate our errors up to twofold."], "members": [{"member": "Au5Sn (R32)", "r²SCAN": -0.736}, {"member": "AuSn (P6_3/mmc)", "r²SCAN": -1.62, "PBEsol": -1.55, "RPBE": -1.49}]}, {"quantity": "the transverse magnetoresistance at 295 K, in 10 T and for a path of 10 nm, in %", "methods_and_checks": ["Plane-wave PAW DFT, on perfect crystals at zero pressure, some of which may really be disordered, or stable only at another pressure or temperature. The main method is r²SCAN. Every method takes the main one's 0 K lattice. The transport is semiclassical, and the scattering isn't calculated: all states are assumed to have equal paths. It's a mean over three axes at right angles, and has no lab check."], "members": [{"member": "Au5Sn (R32)", "r²SCAN": 2.3, "PBEsol": 2.4, "LAK": 2.1, "HSE06": 2.1, "r²SCAN with spin–orbit coupling": 2.1}, {"member": "AuSn (P6_3/mmc)", "r²SCAN": 0.8, "PBEsol": 0.8, "LAK": 0.81, "HSE06": 0.79, "r²SCAN with spin–orbit coupling": 1.1}, {"member": "AuSn2 (Pbca)", "r²SCAN": 7.1, "PBEsol": 7.1, "LAK": 7.2, "HSE06": 7.0, "r²SCAN with spin–orbit coupling": 6.9}, {"member": "AuSn4 (Ccce)", "note": "In HSE06 the program warned of a possible lower state, with a gap or unpaired spins, though true metals can get that warning too. None was searched for.", "r²SCAN": 5.1, "PBEsol": 5.4, "LAK": 4.8, "HSE06": 5.1, "r²SCAN with spin–orbit coupling": 4.3}], "agreement": {"margin": 0.01, "all methods": {"on_each_member's_sign": {"agree": 4, "disagree": 0}, "on_each_pair's_order": {"agree": 6, "disagree": 0}}, "PBEsol against r²SCAN": {"on_each_member's_sign": {"agree": 4, "disagree": 0}, "on_each_pair's_order": {"agree": 6, "disagree": 0}, "mean_difference": 0.1, "mean_absolute_difference_as_percent_of_the_mean_size": 2.6, "mean_absolute_difference_in_changes_between_members_as_percent_of_their_mean_size": 4.6}, "LAK against r²SCAN": {"on_each_member's_sign": {"agree": 4, "disagree": 0}, "on_each_pair's_order": {"agree": 6, "disagree": 0}, "mean_difference": -0.0975, "mean_absolute_difference_as_percent_of_the_mean_size": 4.0, "mean_absolute_difference_in_changes_between_members_as_percent_of_their_mean_size": 6.5}, "HSE06 against r²SCAN": {"on_each_member's_sign": {"agree": 4, "disagree": 0}, "on_each_pair's_order": {"agree": 6, "disagree": 0}, "mean_difference": -0.0775, "mean_absolute_difference_as_percent_of_the_mean_size": 2.0, "mean_absolute_difference_in_changes_between_members_as_percent_of_their_mean_size": 3.2}, "r²SCAN with spin–orbit coupling against r²SCAN": {"on_each_member's_sign": {"agree": 4, "disagree": 0}, "on_each_pair's_order": {"agree": 6, "disagree": 0}, "mean_difference": -0.225, "mean_absolute_difference_as_percent_of_the_mean_size": 9.8, "mean_absolute_difference_in_changes_between_members_as_percent_of_their_mean_size": 15.2}}}]}